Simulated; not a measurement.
{"fragment": "Co(CO)2(NO)", "formula": "CoC2NO3", "face": "CoAl(110)", "about": "Part of a network of reactions for the thermal atomic layer deposition of CoAl on itself. The slab was cut from the crystal at rev-vdW-DF2's lattice (a = 2.839 Å), and is 6.2 Å thick, with its lowest 50% of atoms held and Al and Co outermost. It's the face that NiAl and RhAl have lowest in rev-vdW-DF2, and its surface energy is 5% above that of CoAl's own lowest, (210), at the middle of the film's range of chemical potentials. In rev-vdW-DF2's tests of this slab with Cl, CO and an adatom, a finer k-mesh than the energies' moved an energy of adsorption by up to 0.02 eV (0.8%), a wider cell (where the site was the same) by 0.006 eV (0.3%), and more held layers by 0.04 eV (1.9%), where the percentages are of those energies' mean size. The clean slab has no moment in rev-vdW-DF2, but r²SCAN+rVV10 has a magnetic state that is 41 meV an atom lower, which isn't used.", "method": "Plane-wave PAW DFT. rev-vdW-DF2 made the structures and vibrations, from starts that learned potentials proposed, and r²SCAN+rVV10, optB88-vdW and RPBE are single points on those structures. optB88-vdW is close kin to rev-vdW-DF2, so their agreement shows little, and RPBE has no dispersion, so it binds large fragments too weakly. A star marks what is adsorbed. Each fragment is alone in its cell on a clean face, where a film that grows is crowded and rough. Energies are electronic, with no zero-point energy unless they say so. The slab is Al32Co32, with its lowest 32 atoms held, in a cell of 0.91 nm² by 22.5 Å, with a dipole correction. Its k-mesh is 2×2 shifted for structures and 3×3 shifted for energies, which are extrapolated from a Gaussian smearing of 0.2 eV. Each energy had a search for lower electronic states. rev-vdW-DF2's also tested for a magnet, and the other methods have spin only where it found one. Free molecules and solids were relaxed in rev-vdW-DF2 too, in cells and meshes of their own, and each method has one cutoff for them and the slab. Atoms count as bonded within 1.22 times the sum of their covalent radii plus 0.1 Å, and hollows of different stacking aren't told apart. Wavenumbers are with the slab held still, so by the reduced mass the stretch of a bond to one of its atoms is too low, by up to about half where that atom is much the lighter.", "search": "The learned potential PET-MAD relaxed 112 starts, which were made by docking it at random sites. It then tried 96 changes to the lowest. Another learned potential relaxed 144 more starts. DFT relaxed 5 of the proposed structures.", "known_errors": ["Against 9 binding energies of H, O and small molecules on Ru, Rh and Ir, derived from measurements, the mean absolute error was 0.33 eV (29% of the mean size) in rev-vdW-DF2, 0.49 (43%) in r²SCAN+rVV10, 0.33 (29%) in optB88-vdW and 0.29 (25%) in RPBE. In rev-vdW-DF2, all of them were too strong. RPBE's error is mostly that of NH₃ and two alkanes, which it binds too weakly or not at all. In rev-vdW-DF2, 7 differences between them of over 0.2 eV (0.61 on average) were 25% off, and 100% had the right sign. So rev-vdW-DF2 missed our pass mark (0.2 eV and 25%, with differences under 50% off and 85% right in sign). Trends between faces are barely tested. No measured case had a halogen, a precursor or a large ligand, or was on Mo or a compound.", "In all 26 whole reactions that were checked against tabulated enthalpies (of metal halides, carbonyls and RuO₄), all four methods put the way from the gaseous precursor to the film too far uphill, by a mean 1.6 to 1.9 eV a molecule (47% to 57% of the mean size). Their spread doesn't show this error, and how it's shared among the steps is unknown.", "A random 75 early fragments were searched again, about three times as hard and from another seed. In rev-vdW-DF2 that found a state over 0.1 eV lower (3% of a mean formation energy) in 6 of them, by at most 0.8 eV. The larger ones among them had had about 50 to 65 starts on PET-MAD, where later ones have 112."], "first_starts_that_became_something_else_on_PET-MAD": {"CoN(CO)2* + O*": 5, "Co(CO)(NO)* + CO*": 4, "CoN(CO)* + CO* + O*": 1}, "formation_energy_eV": {"reaction": "Co(solid) + 2 CH4(g) + 3 H2O(g) + NH3(g) → Co(CO)2(NO)* + 8.5 H2(g)", "rev-vdW-DF2": 3.86, "r²SCAN+rVV10": 4.74, "optB88-vdW": 3.68, "RPBE": 4.97, "range": "1.29 eV, 30% of their mean size (1.06 eV without RPBE)", "signs": "agree"}, "in_rev-vdW-DF2": {"bonded": "Co to 1 Al and 2 Co; C to 1 Co (×2)", "bonds_to_the_slab_Å": {"Co1–Co(s)": [2.43, 2.43], "Co1–Al(s)": [2.44], "C2–Co(s)": [1.82], "C4–Co(s)": [1.82]}, "own_bonds_Å": {"Co1–C2": 1.98, "C2–O3": 1.18, "Co1–C4": 1.98, "C4–O5": 1.18, "Co1–N6": 1.63, "N6–O7": 1.16}, "bader_charge_e": -0.92, "bader_charges_e": {"Co1": 0.23, "C2": 0.64, "O3": -1.1, "C4": 0.64, "O5": -1.1, "N6": 0.13, "O7": -0.36}, "work_function_eV": {"clean": 5.0, "with_it": 5.4}, "d_band_centre_of_the_bonded_atoms_when_clean_eV": -0.72, "largest_move_of_a_slab_atom_Å": 0.18, "wavenumbers_cm-1": "40 48 58 62 100 104 183 220 239 293 392 402 420 428 437 456 529 646 1777 1781 1847", "poses_and_their_eV_above_it_on_the_structures_mesh": [["Co to 1 Al and 2 Co; C to 1 Co (×2)", 0.0], ["Co to 1 Al and 2 Co; C to 1 Co; N to 1 Co", 0.2], ["Co to 1 Al and 2 Co; C to 1 Co; N to 1 Al and 1 Co; O to 1 Al and 1 Co", 0.3]], "structure_Å": "Co1 0.00 0.00 1.84; C2 -0.57 -1.89 1.75; O3 -0.79 -2.62 2.65; C4 1.60 1.16 1.75; O5 2.22 1.61 2.65; N6 -0.72 0.51 3.22; O7 -1.40 0.99 4.03; Al(s) -1.29 0.91 -0.02; Co(s) 1.28 0.88 -0.03; Co(s) -0.41 -1.50 -0.03"}, "run_times": ["a search for a fragment's poses with the learned potential PET-MAD (71 atoms): 730 s on 16 vCPUs (AMD EPYC).", "relaxations with a learned potential, and not DFT (71 atoms): 13 s on one shared H100.", "rev-vdW-DF2 relaxation of a slab, 6 runs (64 to 71 atoms): 17 to 558 s each on 16 vCPUs (AMD EPYC).", "rev-vdW-DF2 single point on a slab, with a search for lower electronic states, 3 runs (64 to 71 atoms): 11 to 302 s each on 16 vCPUs (AMD EPYC).", "r²SCAN+rVV10 single point on a slab, with a search for lower electronic states, 2 runs (64 to 71 atoms): 62 to 137 s each on 16 vCPUs (AMD EPYC).", "optB88-vdW single point on a slab, with a search for lower electronic states, 2 runs (64 to 71 atoms): 23 to 39 s each on 16 vCPUs (AMD EPYC).", "RPBE single point on a slab, with a search for lower electronic states, 2 runs (64 to 71 atoms): 15 to 34 s each on 16 vCPUs (AMD EPYC).", "rev-vdW-DF2 force constants of an adsorbate by finite differences in the DFT code, 2 runs (71 atoms): 228 to 447 s each on 16 vCPUs (AMD EPYC)."]}